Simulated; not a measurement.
{"formula": "MnN", "space_group": "Fm-3m", "property": "orbital make-up of the electronic states", "method": {"name": "r²SCAN, with Löwdin's projections of the states", "program": "our DFT code", "known_error": "In our tests on 61 crystals, our DFT code and VASP agreed within 0.05 eV on a centre and 1 point on a share nine times in ten, but another choice of orbitals often changes a share by 10 to 60% of itself, and typically moves a centre by 0.1 eV, or by 0.3 for an early metal's d and 0.7 for a metal's p."}, "notes": ["Our DFT code projects the states on free atoms' orbitals, made orthogonal by Löwdin's method, and our own script averages over energy, so counts and shares are approximate.", "A shell's centre is the mean energy of the middle 80% of its filled states, over all its element's atoms, and its marks are the means around their 10% and 90% points. Its count includes its share of the bonds, so a formally empty shell has one too.", "What a shell has below the lowest energy that is counted, as in the 2s bands of N, O and F, is left out, so its count can be short.", "Energies are from the Fermi level, and states are counted down to −12 eV. A shell may have gaps between its marks, so its centre is a mean and needn't be a level. Weight in a distant band can pull a mark far out, and the centre too.", "Densities of states are of both spins, and are converged to about 5%, except beside narrow peaks and in dips. Those at the Fermi level are averaged over about 0.1 eV, so beside a steep edge they take in its tail.", "The rest of the states lies in shells that aren't named, such as most elements' outer s, or in no orbital, as between the atoms. Most metals' empty p shells aren't projected on, so their neighbours' counts and shares take in part of that weight.", "The remaining notes are on the crystal's structure and ground state.", "r²SCAN can give a metal moments that are too large, or that the real one lacks, and can choose the wrong order.", "r²SCAN's large moments on Mn made several metals' volumes over 5% too large in our tests."], "caution": "The crystal's structure or ground state is in some doubt; see the notes after the results.", "structure": {"cell": {"a": 4.188}, "sites": [["Mn", "4a", 0, 0, 0], ["N", "4b", 0.5, 0.5, 0.5]], "relaxed_in": "r²SCAN", "starting_structure": "a calculated one from the Materials Project"}, "values": {"filled_shells": {"Mn 3d": {"electrons_per_atom": 5.2, "centre_eV": -3.88, "lower_mark_eV": -6.5, "upper_mark_eV": -1.5}, "N 2p": {"electrons_per_atom": 4.4, "centre_eV": -5.06, "lower_mark_eV": -7.3, "upper_mark_eV": -1.9}}, "states_at_the_fermi_level_per_eV_per_atom": 0.3, "mean_states_per_eV_per_atom_in_ranges_from_the_fermi_level": {"−1.5 to 0 eV": 0.29, "−0.3 to 0 eV": 0.28, "0 to 0.3 eV": 0.32, "0 to 1.5 eV": 0.45}, "shares_at_the_fermi_level_percent": {"Mn 3d": 61, "N 2p": 31, "the rest": 8}, "states_at_the_fermi_level_per_eV_per_atom_of_its_element": {"Mn 3d": 0.37, "N 2p": 0.19}}, "ground_state": {"method": "r²SCAN", "program": "our DFT code", "energy_above_hull_meV_per_atom": 0, "magnetic_order": "antiferromagnetic"}, "notes_on_the_results": {"notes": ["Within 1.5 eV of the Fermi level the density of states, per eV and atom and averaged over about 0.1 eV, is highest (0.82) at the upper end of that range. Within 1.5 eV of the Fermi level it is lowest (0.25) at −0.60 eV.", "The remaining notes are on the crystal's structure and ground state.", "In its magnetic order, a distortion strains the crystal by up to 1.0%, which is averaged out in the structure that is given."]}, "run_times": {"this_property": ["Our DFT code, r²SCAN single point with density of states (4 atoms, 1,296 k-points, 7,744-point k-mesh for the density of states, spin-polarised): 22 s on 4 vCPUs (Intel Xeon)."]}}